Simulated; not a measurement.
{"formula": "Cu3AsS4", "space_group": "I-42m", "property": "vacancy", "of": {"defect": "Cu vacancy", "site": ["Cu", "2a", 0, 0, 0], "charge": 0}, "method": {"name": "r²SCAN supercell, relaxed in a fixed cell", "program": "dft", "known_error": "In 25 pure metals the vacancy's energy was 0.3 eV from the measured one on average and up to 1.1 eV off; no alloy or metallic compound was checked, and of magnetic compounds only two oxides, whose O vacancies were 0.3 and 0.9 eV too high."}, "notes": ["It is in a supercell of 48 atoms that repeats every 9.8 Å.", "In the compound the chemical potential of Cu is at most its element's, and wherever it is lower, the vacancy costs less by as much.", "An element's sites are numbered in the order in which the structure lists them.", "The remaining notes are on the crystal's structure and ground state.", "r²SCAN puts Cu's and Ag's filled d levels too high, so such a compound's gap is typically 0.6 to 1.1 eV too narrow, and can close."], "values": {"formation_energy_with_its_atom_put_in_its_element_eV": 0.61, "the_same_with_no_atom_moved_eV": 0.77, "element_as": "fcc Cu (space group Fm-3m)", "change_of_net_moment_muB": 0.0}, "structure": {"cell": {"a": 5.259, "c": 10.481}, "sites": [["Cu", "2a", 0, 0, 0], ["Cu", "4d", 0, 0.5, 0.25], ["As", "2b", 0, 0, 0.5], ["S", "8i", 0.2531, 0.2531, 0.1258]], "relaxed_in": "r²SCAN", "starting_structure": "a calculated one from the Materials Cloud three-dimensional crystals database, as copied in the data set Massive Atomic Diversity"}, "ground_state": {"method": "r²SCAN", "program": "dft", "energy_above_hull_meV_per_atom": 22, "magnetic_order": "none"}, "notes_on_the_results": {"notes": ["Of the sites that DFT relaxed, the cheapest is Cu1.", "Relaxing moves the nearest atoms: 4 S by 0.01 Å inwards on average.", "A learned potential (PET-OMat) gave DFT its first guesses. It also pushed the atoms around this vacancy to look for other minima, and the lowest that it reached in that way led DFT to a higher form. Also relaxed: Cu2, 0.03 eV higher (its largest move is S's 0.11 Å); Cu1 from a pushed guess, 0.78 eV higher (its largest move is S's 0.89 Å and its shortest new contact is S–S at 2.09 Å)."]}, "run_times": {"this_property": ["The learned potential PET-OMat, relaxations of a supercell with a vacancy (47 atoms, 2 defect positions): 23 s on 16 vCPUs (AMD EPYC).", "r²SCAN relaxation in a fixed cell, 4 runs (3×3×3 k-mesh): from 46 s (48 atoms, 4 steps) to 71 s (47 atoms, 5 steps) on 16 vCPUs (AMD EPYC), summing to 4.0 min.", "r²SCAN single point, 10 runs (47 atoms): from 34 s (3×3×3 k-mesh) to 4.0 min (180 k-points) on 16 vCPUs (AMD EPYC), summing to 18 min.", "r²SCAN single point, 2 runs (8 atoms): 21 s (162 k-points) and 2.0 min (1,080 k-points) on 4 vCPUs (AMD EPYC).", "Together these used 6.2 vCPU-hours.", "Its runs, timed or not, include those on the perfect crystal, but not any shared ones behind its element's energy."]}}